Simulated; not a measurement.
{"formula": "MgZnSe2", "space_group": "P-4m2", "property": "a dopant's or impurity's charge states, levels and formation energy", "of": {"defect": "Ce on Zn's site"}, "series": ["Guests on Zn's site in MgZnSe2 (P-4m2)", "Ce on Zn's site in different crystals"], "results": {"r²SCAN+rVV10": {"method": {"name": "r²SCAN+rVV10 supercell at one k-point, searched from several starting structures in PBEsol, corrected for its size, and set against HSE06's band edges, with the energies of the states that are stable or nearly so from a larger supercell of 96 atoms", "program": "VASP 6.6.1 for the supercells and the alignment of the band edges, and our DFT code for the host's permittivities, gap in HSE06 and competing phases, with our own scripts for the search, the relaxations and the size correction", "known_error": "Levels of a 4f shell weren't checked against measurement. In r²SCAN, Eu's lay 1.1 and 2.9 eV nearer the valence band, in two crystals, than an empirical model of spectra puts them. Formation energies were checked only for 8 interstitial 3d metals in Si, and were 0.43 eV (16%) from measured ones on average, and mostly too low.", "formation_energies": "They are VASP's, all lowered by 0.04 eV, which is our DFT code's difference from it on single points at a charge of +1, each with its own elements. That is because VASP's PAW files here are lighter."}, "values": {"host_band_gap_in_HSE06_eV": 2.94, "stable_charges": [1, 0], "further_charges_may_be_stable": true, "transition_levels": [{"charges": "+1/0", "above_valence_band_eV": 2.81, "below_conduction_band_eV": 0.13}], "formation_energy_with_fermi_level_at_valence_band_top_eV": {"+2": -3.19, "+1": -3.28, "0": -0.47}, "formation_energy_with_fermi_level_in_mid_gap_eV": -1.81, "growth_for_these_energies": {"chemical_potentials_from_elements_at_0_K_eV": {"Ce": 0.0, "Zn": 0.0}}, "unpaired_electrons": {"+1": 1, "0": 2}}, "bader_charges": {"method": "Bader's partition of r²SCAN+rVV10's density in our DFT code, on VASP's structures and spins, in units of e. They are usually much smaller than formal charges.", "by_the_cell's_charge": {"+1": {"guest": 1.83, "atom_that_it_replaces": 0.85, "nearest_neighbours": [{"element": "Se", "count": 4, "mean_charge": -1.32, "in_the_perfect_crystal": -1.25}]}, "0": {"guest": 1.56, "atom_that_it_replaces": 0.85, "nearest_neighbours": [{"element": "Se", "count": 4, "mean_charge": -1.38, "in_the_perfect_crystal": -1.25}]}}}, "second_code": {"method": "Our DFT code repeated the stable states in r²SCAN+rVV10 as single points on VASP's structures and spins, with its own PAW files and its own energies of the elements. It then searched each for a lower electronic state, with the spin free and the atoms held. The structures, the band edges, any change in a larger supercell and any hydrogen-like estimate are taken from the first calculation, so those aren't checked.", "levels_above_valence_band": {"(+1/0)": {"VASP_eV": 2.81, "dft_eV": 2.8, "difference_as_percent_of_the_gap": -0.4}}, "formation_energy_from_the_elements_in_mid_gap": {"VASP_eV": -1.76, "dft_eV": -1.81, "difference_as_percent": -2.4}, "search_by_charge": {"+1": "It found no state more than 0.05 eV lower.", "0": "It found no state more than 0.05 eV lower."}}}, "HSE06": {"method": {"name": "HSE06 supercell at one k-point, with the atoms relaxed from where r²SCAN+rVV10 left them after a search in PBEsol, and also from where the other hybrid did, and corrected for its size, with r²SCAN+rVV10's changes of energy in a larger supercell of 96 atoms", "program": "Our DFT code, after the semilocal runs in VASP 6.6.1, with our own scripts for the search, the relaxations and the size correction", "known_error": "Levels of a 4f shell weren't checked against measurement. In r²SCAN, Eu's lay 1.1 and 2.9 eV nearer the valence band, in two crystals, than an empirical model of spectra puts them."}, "values": {"host_band_gap_eV": 2.94, "stable_charges": [1, 0], "further_charges_may_be_stable": true, "transition_levels": [{"charges": "+1/0", "above_valence_band_eV": null, "below_conduction_band_eV": null}]}}, "DD-RSH-CAM": {"method": {"name": "DD-RSH-CAM supercell at one k-point, with the atoms relaxed from where r²SCAN+rVV10 left them after a search in PBEsol, and also from where the other hybrid did, and corrected for its size, with r²SCAN+rVV10's changes of energy in a larger supercell of 96 atoms", "program": "Our DFT code, after the semilocal runs in VASP 6.6.1, with our own scripts for the search, the relaxations and the size correction", "known_error": "Levels of a 4f shell weren't checked against measurement. In r²SCAN, Eu's lay 1.1 and 2.9 eV nearer the valence band, in two crystals, than an empirical model of spectra puts them."}, "values": {"host_band_gap_eV": 3.75, "stable_charges": [1, 0], "further_charges_may_be_stable": true, "transition_levels": [{"charges": "+1/0", "above_valence_band_eV": 3.55, "below_conduction_band_eV": 0.2}], "capture_of_a_carrier": {"charge_before": 0, "captures": "hole", "zero_phonon_line_eV": 3.55, "relaxation_energy_eV": 0.59, "mean_phonon_energy_meV": 23, "huang_rhys_factor": 25.3, "classical_barrier_to_nonradiative_capture_eV": 3.67, "emission_peak_if_radiative_eV": 2.95, "emission_width_at_300_K_eV": 0.43}}}}, "agreement": "The functionals r²SCAN+rVV10, HSE06 and DD-RSH-CAM agree that this defect can turn positive (a donor level), and that it is stable at a charge of +1 and 0. A level counts here however deep it is, and needn't dope the crystal. Further charges may be stable in each. The one level that can be compared is (+1/0): r²SCAN+rVV10 and DD-RSH-CAM put it 96% and 95% of the way up their gaps, and differ by 1% of the gap. Levels that aren't settled in HSE06 are left out of this comparison, and may differ more. These results aren't independent: the hybrids start from r²SCAN+rVV10's structures and spins, or from each other's, and try no other charge, and r²SCAN+rVV10 takes HSE06's band edges.", "formation_energy_from_the_elements_in_mid_gap": {"about": "The guest comes from its element at 0 K, and any atom that it replaces returns to its own, so no compound limits their chemical potentials. The Fermi level is in the middle of HSE06's gap, and each method has its own lowest charge there. The elements have r²SCAN's structures and magnetic orders in each method, but for weak moments and moves worth under 0.05 eV, and any change that r²SCAN found in a larger supercell is added in each. Unless it's noted otherwise, the r²SCAN and rev-vdW-DF2 values are VASP's, shifted by our DFT code's difference from it on single points in r²SCAN. The HSE06 value comes from the same code and supercells as its levels, with no dispersion forces. The rev-vdW-DF2 value comes from single points in VASP on r²SCAN's structures and spins, at each charge within 0.5 eV of the lowest in r²SCAN. HSE06's and rev-vdW-DF2's formation energies haven't been checked against measurements.", "r²SCAN+rVV10": {"program": "VASP, shifted towards our DFT code", "charge": 1, "energy_eV": -1.81}, "HSE06": {"no_value": "It isn't settled in this method."}, "rev-vdW-DF2": {"program": "VASP, shifted towards our DFT code", "charge": 1, "energy_eV": -1.04}, "agreement": {"on_the_sign": "they agree", "spread_eV": 0.77, "spread_as_percent_of_the_mean_size": 54}}, "explaining_quantities": {"about": "These are for the first supercell, and the charges that came out stable, except those whose energy is only an estimate. Each functional relaxes from the last one's structure, and stops once it's predicted to gain under 8 meV more (16 in r²SCAN, after its first step), so distances may be a few hundredths of an Å off its own minimum, or still the last one's. One k-point can split bonds that should be equal, by as much as 6% for a soft centre in a narrow gap, and so a splitting of that size doesn't show a real distortion. A guest's move off its site may be false too. Orbitals are Kohn–Sham ones at the supercell's one k-point, which misses the band edges, and count from that functional's own valence-band top with no correction for the cell's charge, so they aren't transition levels. The nearest atoms needn't all be bonded.", "host_band_edges_on_r²SCAN+rVV10's_structure_with_the_mean_potentials_aligned": {"r²SCAN+rVV10": {"valence_band_top_eV": 0.0, "conduction_band_bottom_eV": 2.42}, "HSE06": {"valence_band_top_eV": -0.35, "conduction_band_bottom_eV": 2.6}}, "host_static_permittivity_in_r²SCAN_principal_values": [7.8, 8.1, 8.1], "r²SCAN+rVV10": {"moments_and_shares": "within VASP's atomic spheres", "nearest_atoms_of_the_replaced_atom_Å": {"Se": [2.47, 2.47, 2.47, 2.47]}, "by_charge": {"+1": {"nearest_atoms_Å": {"Se": [2.82, 2.84, 2.84, 2.85]}, "guest_off_its_site_Å": 0.03, "largest_move_of_a_host_atom_Å": 0.41, "the_cell's_moment_μB": 1, "moment_on_the_guest_μB": 0.97, "highest_filled_orbital": {"eV": 0.6, "percent_on_the_guest": 97}, "lowest_empty_orbital": {"eV": 1.57, "percent_on_the_guest": 100}}, "0": {"nearest_atoms_Å": {"Se": [2.87, 2.89, 2.89, 2.9]}, "guest_off_its_site_Å": 0.08, "largest_move_of_a_host_atom_Å": 0.47, "the_cell's_moment_μB": 2, "moment_on_the_guest_μB": 1.41, "highest_filled_orbital": {"eV": 3.08, "percent_on_the_guest": 73}, "lowest_empty_orbital": {"eV": 3.4, "percent_on_the_guest": 4}}}}, "HSE06": {"moments_and_shares": "Hirshfeld's and Voronoi's, in our DFT code", "nearest_atoms_of_the_replaced_atom_Å": {"Se": [2.47, 2.47, 2.47, 2.47]}, "by_charge": {"+1": {"is_settled": false, "nearest_atoms_Å": {"Se": [2.81, 2.81, 2.81, 2.82]}, "guest_off_its_site_Å": 0.03, "largest_move_of_a_host_atom_Å": 0.38, "the_cell's_moment_μB": 1, "moment_on_the_guest_μB": 1.01, "highest_filled_orbital": {"eV": -0.3, "percent_on_the_guest": 1}, "lowest_empty_orbital": {"eV": 3.62, "percent_on_the_guest": 51}}}}, "DD-RSH-CAM": {"moments_and_shares": "Hirshfeld's and Voronoi's, in our DFT code", "nearest_atoms_of_the_replaced_atom_Å": {"Se": [2.48, 2.48, 2.48, 2.48]}, "by_charge": {"+1": {"nearest_atoms_Å": {"Se": [2.8, 2.81, 2.82, 2.82]}, "guest_off_its_site_Å": 0.03, "largest_move_of_a_host_atom_Å": 0.37, "the_cell's_moment_μB": 1, "moment_on_the_guest_μB": 1.01, "highest_filled_orbital": {"eV": -0.31, "percent_on_the_guest": 0}, "lowest_empty_orbital": {"eV": 4.4, "percent_on_the_guest": 44}}, "0": {"nearest_atoms_Å": {"Se": [2.81, 2.84, 2.85, 2.93]}, "guest_off_its_site_Å": 0.43, "largest_move_of_a_host_atom_Å": 0.58, "the_cell's_moment_μB": 2, "moment_on_the_guest_μB": 1.46, "highest_filled_orbital": {"eV": 3.0, "percent_on_the_guest": 38}, "lowest_empty_orbital": {"eV": 4.72, "percent_on_the_guest": 20}}}}}, "structure": {"host": {"relaxed_in": "r²SCAN+rVV10", "relaxed_by": "our DFT code", "cell": {"a": 4.081, "c": 5.816}, "sites": [["Mg", "1a", 0, 0, 0], ["Zn", "1c", 0.5, 0.5, 0.5], ["Se", "2g", 0, 0.5, 0.2628]], "starting_structure": "an ordered model of a disordered alloy, made by putting other elements into a structure from the Materials Project or the Crystallography Open Database and relaxing it with the learned potential PET-OMat"}, "defect_in_r²SCAN+rVV10": {"supercell_vectors_Å": [[-4.081, -8.161, -5.816], [4.081, -8.161, 5.816], [-8.161, 4.081, 5.816]], "the_16_nearest_atoms_from_the_guest_by_charge_Å": {"+1": [["Se", 0.0, 2.34, 1.57], ["Se", -2.33, 0.01, -1.61], ["Se", 0.0, -2.34, 1.61], ["Se", 2.35, 0.03, -1.62], ["Zn", 0.02, -4.17, -0.05], ["Zn", -0.02, 4.18, -0.06], ["Zn", 4.21, 0.04, 0.03], ["Mg", 2.13, -2.09, 2.99], ["Mg", -2.12, 2.12, 2.98], ["Mg", -2.13, -2.07, 3.01], ["Zn", -4.23, 0.0, -0.03], ["Mg", 2.11, 2.13, 2.99], ["Mg", 2.09, -2.09, -3.03], ["Mg", -2.12, -2.08, -3.04], ["Mg", -2.1, 2.1, -3.05], ["Mg", 2.09, 2.13, -3.04]], "0": [["Se", 0.0, -2.33, 1.68], ["Se", -2.4, 0.08, -1.6], ["Se", 2.41, 0.09, -1.59], ["Se", 0.0, 2.41, 1.61], ["Zn", 0.04, -4.08, -0.02], ["Mg", 2.05, -2.0, -2.97], ["Mg", -2.09, -2.01, -2.98], ["Mg", -2.1, -1.99, 3.03], ["Mg", 2.11, -2.02, 3.01], ["Zn", 4.21, 0.11, 0.07], ["Zn", -0.02, 4.23, -0.02], ["Zn", -4.23, 0.06, 0.01], ["Mg", -2.09, 2.16, -3.0], ["Mg", 2.08, 2.17, -3.0], ["Mg", 2.09, 2.18, 3.0], ["Mg", -2.1, 2.17, 3.0]]}}}, "notes": {"on all the methods": ["Charges from +2 to 0 were calculated, in a supercell of 48 atoms whose images lie 10.8 Å apart. There, at one mean-value k-point, away from Γ, VASP relaxed 36 defect structures with PBEsol, and then, with r²SCAN+rVV10, the best at each charge that the defect held. A relaxation stops, often at its first step in the second functional, once it is predicted to gain under 4 meV more in the first or 8 meV in the second (16 after its first step), and that gain is counted. One that runs out of steps may have up to 50 meV left. The size correction (after Kumagai and Oba) uses a static permittivity of 7.8 to 8.1 by axis. Of the structures in PBEsol, 20 began from random distortions, at charges of +2, +1 and 0. Where PBEsol left other forms near the best there, the lowest few were relaxed in r²SCAN+rVV10 too. Last, four in PBEsol began from the best structure of a nearby charge. That stage found no clearly lower state that is counted. Since the first supercell's size can decide between close structures, one more of them, at a charge of 0, was relaxed in r²SCAN+rVV10 in a larger one too. No clearly lower state came of that.", "Only the nearest neighbours are listed, so longer bonds may be left out.", "Every value leaves out spin–orbit coupling, which in r²SCAN+rVV10 narrows the host's gap by 0.12 eV (5%).", "The host was relaxed with its symmetry kept. On a coarser k-mesh that both codes took, VASP's gap with the supercell's PAW files differs from our DFT code's in HSE06 by −0.015 eV (−0.5%), and in DD-RSH-CAM by −0.023 eV (−0.6%).", "DD-RSH-CAM's share of exact exchange comes from the electronic permittivity in r²SCAN, and wasn't made self-consistent. Fitted to the screening in the random-phase approximation on r²SCAN's bands, its inverse range is 1.19 Å⁻¹.", "The search can still miss a lower structure. In 91 settled defects of a random sample, twelve further random starting structures at each charge that they held lowered the least energy at some Fermi level by over 0.1 eV in 11, in r²SCAN's first supercell. The median of those falls was 0.4 eV (17% of the gap), and the largest 1.9 eV. Counting unstable charges too, 27 of 424 states fell by over 0.1 eV. This record's values include no such further random structures.", "To scale any error here, 0.1 eV is 3.4% of this crystal's gap in HSE06. The tests and other runs of ours that the methods' notes cite mostly used earlier builds of the programs."], "on r²SCAN+rVV10": ["Aligned by the mean electrostatic potential, HSE06's valence-band top lies 0.35 eV below r²SCAN+rVV10's, and its conduction-band bottom 0.18 eV above r²SCAN+rVV10's, whose gap is 2.42 eV with the supercell's settings. Unless it is said below, a deep level stays put while those edges move, so its depth changes by that edge's shift.", "With r²SCAN+rVV10, VASP also relaxed the states that are stable or nearly so in a larger supercell, of 96 atoms whose images lie 14.2 Å apart, and corrected them likewise. That changed their energies by +0.04 eV at +2, +0.04 eV at +1 and −0.04 eV at 0. The results include those changes, while the structures are the first cell's. Any other charge takes the change of the nearest one that was repeated. Counting from the valence-band top, the first cell alone gave (+1/0) at 2.89 eV.", "At a charge of +1, with one unpaired electron and 96% of the atoms' spin on one Ce, it has 4 Se at 2.82 to 2.85 Å, where Zn had 4 Se at 2.46 Å. At a charge of 0, with two unpaired electrons and 88% of the atoms' spin on one Ce, it has 4 Se at 2.89 Å, where Zn had 4 Se at 2.46 Å.", "At a charge of +2 it or the atoms near it can rearrange, but the best such structure that was found misses being stable by 0.09 eV where it comes nearest: it has 4 Se at 2.73 to 2.84 Å, where Zn had 4 Se at 2.46 Å, and lies 0.7 Å off the site.", "Where Ce has a partly filled d or f shell, its levels are less sure, since r²SCAN misplaces such a shell. Spin–orbit coupling is left out, though it is strong in the f shell of Ce. No run was made at a negative charge, since the search stops where PBEsol shows no level of the defect's own for more electrons, so such a state isn't ruled out.", "HSE06 often makes so wide a gap too narrow, by a few tenths of an eV or, in the widest, by over 2 eV, so levels may lie further from one edge or both than is given, and one just inside the true gap may be missed. The edges' error also passes into the formation energies of charged states, and of those with a shallow or localised carrier.", "The formation energies count from the elements at 0 K, and not from a real growth, since a compound that limits that is held out so that predictions can be checked on it. So they don't tell how readily the defect forms, and may be below zero."], "on HSE06": ["Our DFT code then relaxed the perfect cell and four of the defect's structures in HSE06, on the same lattice but without dispersion forces. The perfect cell's atoms moved by up to 0.01 Å, which gained 0.00 eV, and the defect's structures were given the same moves beforehand. The valence-band top and the gap of 2.94 eV are HSE06's by our DFT code for the crystal's own cell, whose atoms were relaxed likewise, but on a k-mesh and with its symmetry kept. That hardly changed the gap.", "At each structure's end our DFT code searched for a lower electronic state, with the net spin free. The atoms were held in that search, so it can miss a state that is lower only once they have moved. For the states that count it found none more than 0.03 eV lower.", "At a charge of 0 the defect was also relaxed from the structure and spin that it has in DD-RSH-CAM, which gave no clearly lower state that it holds tightly.", "With r²SCAN+rVV10, VASP also relaxed the states that are stable or nearly so in a larger supercell, of 96 atoms whose images lie 14.2 Å apart, and corrected them likewise. That changed their energies by +0.04 eV at +2, +0.04 eV at +1 and −0.04 eV at 0. HSE06 wasn't run in that cell, and its energies at those charges are given the same changes. Any other charge takes the change of the nearest one that was repeated.", "As the Fermi level rises through the gap, the defect's charge goes from +1 to 0. (+1/0) isn't settled: at a charge of 0, a further electron may well be held like the one before it, but this method can't show by how much. It isn't known whether the defect can turn negative.", "Counting from the valence-band top, the study from r²SCAN+rVV10's energies, in the same gap, has (+1/0) at 2.81 eV.", "At a charge of +1, with one unpaired electron and 99% of the atoms' spin on one Ce, it has 4 Se at 2.81 Å, where Zn had 4 Se at 2.47 Å.", "The defect's own relaxation in HSE06 gained 0.07 eV at +2, 0.02 eV at +1 and 0.14 eV at 0.", "Where Ce has a partly filled d or f shell, its levels are less sure, since its starting structures and spins come from semilocal functionals, and a hybrid too can misplace such a shell. Spin–orbit coupling is left out, though it is strong in the f shell of Ce.", "These further numbers aren't settled. By HSE06's own states, at +2, +1 and 0, (+1/0) lies 0.10 eV inside the conduction band.", "HSE06 often makes so wide a gap too narrow, by a few tenths of an eV or, in the widest, by over 2 eV, so levels may lie further from one edge or both than is given, and one just inside the true gap may be missed."], "on DD-RSH-CAM": ["Our DFT code then relaxed the perfect cell and four of the defect's structures in DD-RSH-CAM, on the same lattice but without dispersion forces. The perfect cell's atoms moved by up to 0.02 Å, which gained 0.04 eV, and the defect's structures were given the same moves beforehand. The valence-band top and the gap of 3.75 eV are DD-RSH-CAM's by our DFT code for the crystal's own cell, whose atoms were relaxed likewise, but on a k-mesh and with its symmetry kept. That widened the gap by 0.01 eV. DD-RSH-CAM's share of exact exchange falls from 100% at short range to 19% at long range, which is the inverse of the crystal's electronic permittivity, and is half way between at 0.4 Å.", "At each structure's end our DFT code searched for a lower electronic state, with the net spin free. The atoms were held in that search, so it can miss a state that is lower only once they have moved. For the states that count it found none more than 0.03 eV lower.", "At a charge of 0 the defect was also relaxed from the structure and spin that it has in HSE06, which gave the state that counts, whose gain on relaxing is from there.", "With r²SCAN+rVV10, VASP also relaxed the states that are stable or nearly so in a larger supercell, of 96 atoms whose images lie 14.2 Å apart, and corrected them likewise. That changed their energies by +0.04 eV at +2, +0.04 eV at +1 and −0.04 eV at 0. DD-RSH-CAM wasn't run in that cell, and its energies at those charges are given the same changes. Any other charge takes the change of the nearest one that was repeated.", "As the Fermi level rises through the gap, the defect's charge goes from +1 to 0. (+1/0) lies 3.55 eV above the valence-band top and 0.20 eV below the conduction-band bottom. No negative state was found to be stable in the gap.", "Counting from the valence-band top, the study from r²SCAN+rVV10's energies, in HSE06's gap of 2.9 eV, has (+1/0) at 2.81 eV. That puts (+1/0) 0.13 eV below HSE06's conduction-band bottom.", "At a charge of +1, with one unpaired electron and 99% of the atoms' spin on one Ce, it has 4 Se at 2.81 Å, where Zn had 4 Se at 2.47 Å. At a charge of 0, with two unpaired electrons and 73% of the atoms' spin on one Ce, it has 4 Se at 2.81 to 2.93 Å, where Zn had 4 Se at 2.47 Å, and lies 0.4 Å off the site.", "The defect's own relaxation in DD-RSH-CAM gained 0.29 eV at +2, 0.03 eV at +1 and 0.01 eV at 0.", "At a charge of 0 the defect can capture a hole from the valence-band top, which frees 3.55 eV. The atoms then move, by 6.8 amu^½ Å in mass-weighted distance, and give 0.59 eV to phonons, so the emission peaks at 2.95 eV. Of that relaxation, 0.13 eV is the correction for the cell's size, mostly for the ions' polarisation beyond it. The motion and its forces are only those within the cell. By the forces that set off that motion, the phonons' mean energy is 23 meV, and so the Huang–Rhys factor is 25. That makes the band 0.28 eV wide at half its height in the cold, and 0.43 eV at 300 K. The two states' parabolas cross 3.7 eV up, which is the classical barrier to capture without light. Any error in DD-RSH-CAM's gap passes into these energies. Stiff modes rule the phonons' mean energy, so the Huang–Rhys factor is a lower bound. This isn't the light of a transition within Ce's own d or f shells, which wasn't calculated. This hybrid's light, as it's calculated here, wasn't checked against measurement.", "Where Ce has a partly filled d or f shell, its levels are less sure, since its starting structures and spins come from semilocal functionals, and a hybrid too can misplace such a shell. Spin–orbit coupling is left out, though it is strong in the f shell of Ce. No run was made at a negative charge, since the search stops where PBEsol shows no level of the defect's own for more electrons, so such a state isn't ruled out."]}, "run_times": ["HSE06 single point, with a search for lower states, in our DFT code (48 atoms): 129 s on 8 vCPUs (AMD EPYC).", "HSE06 relaxation, with a search for lower states, in our DFT code, 5 runs (48 atoms): 86 to 1,595 s each on 8 vCPUs (AMD EPYC).", "HSE06 band edges of the host in our DFT code (4 atoms): 5 s on 16 vCPUs (AMD EPYC).", "HSE06 relaxation of the host's own cell in our DFT code (4 atoms): 27 s on 8 vCPUs (Intel Xeon).", "HSE06 band edges of the host in our DFT code (4 atoms): 19 s on 8 vCPUs (Intel Xeon).", "DD-RSH-CAM single point, with a search for lower states, in our DFT code, 2 runs (48 atoms): 221 to 2,683 s each on 8 vCPUs (AMD EPYC).", "DD-RSH-CAM relaxation, with a search for lower states, in our DFT code, 6 runs (48 atoms): 173 to 4,462 s each on 8 vCPUs (AMD EPYC).", "DD-RSH-CAM band edges of the host in our DFT code (4 atoms): 6 s on 16 vCPUs (AMD EPYC).", "DD-RSH-CAM relaxation of the host's own cell in our DFT code (4 atoms): 16 s on 8 vCPUs (Intel Xeon).", "DD-RSH-CAM band edges of the host in our DFT code (4 atoms): 14 s on 8 vCPUs (Intel Xeon).", "HSE06 single point of a reference in our DFT code, 2 runs (1 to 2 atoms): 15 s each on 8 vCPUs (AMD EPYC).", "r²SCAN+rVV10 single point, with a search for lower states, in our DFT code, 3 runs (48 atoms): 41 to 266 s each on 8 vCPUs (AMD EPYC).", "r²SCAN+rVV10 single point of a reference in our DFT code, 2 runs (1 to 2 atoms): 4 s each on 8 vCPUs (AMD EPYC)."]}